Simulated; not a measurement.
{"formula": "SrPdCu", "space_group": "Imma", "property": "Bader charges", "method": {"name": "r²SCAN, with Bader's analysis of the density", "program": "our DFT code", "known_error": "In our tests on over 100 crystals, our DFT code's and VASP's mean charges of an element differed by 0.01 e in the median, and by about 0.3 e at most, in perchlorates, where our DFT code's match a calculation with all the electrons."}, "notes": ["A Bader charge is not an oxidation state: in a salt it's usually smaller, and in an alloy it also counts how the atoms share the space.", "Our own script averages the atoms' charges, and gives any maximum of the density on a bond between two like atoms of a non-metal or metalloid to those atoms.", "Electrons between the atoms, as in an electride, count as an atom's unless the density has a maximum there."], "values": {"mean_charges_e": {"Sr": 1.26, "Pd": -0.9, "Cu": -0.36}, "mean_basin_volumes_Å3": {"Sr": 17.9, "Pd": 22.8, "Cu": 17.6}}, "structure": {"cell": {"a": 5.289, "b": 5.71, "c": 7.712}, "sites": [["Sr", "4e", 0, 0.25, 0.6229], ["Pd", "4a", 0, 0, 0], ["Cu", "4c", 0.25, 0.25, 0.25]], "relaxed_in": "r²SCAN", "starting_structure": "a calculated one from the Alexandria database"}, "ground_state": {"method": "r²SCAN", "program": "our DFT code", "energy_above_hull_meV_per_atom": 45, "magnetic_order": "none"}, "run_times": {"this_property": ["Our DFT code, r²SCAN single point with Bader charges (6 atoms, 800 k-points): 36 s on 4 vCPUs (Intel Xeon)."]}}